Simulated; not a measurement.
{"step": "AlHCl* → AlCl* + H*", "face": "W(110)", "about": "Part of a network of reactions for the thermal atomic layer deposition of W on itself. The slab was cut from the crystal at rev-vdW-DF2's lattice (a = 3.172 Å), and is 6.7 Å thick, with its lowest 50% of atoms held. In rev-vdW-DF2's tests of this slab with Cl, CO and an adatom, a finer k-mesh than the energies' moved an energy of adsorption by up to 0.04 eV (2.1%), a wider cell (where the site was the same) by 0.010 eV (0.5%), and more held layers by 0.02 eV (0.8%), where the percentages are of those energies' mean size.", "method": "Plane-wave PAW DFT in our DFT code. rev-vdW-DF2 made the structures and vibrations, from starts that learned potentials proposed, and r²SCAN+rVV10, optB88-vdW and RPBE are single points on those structures. optB88-vdW is close kin to rev-vdW-DF2, so their agreement shows little, and RPBE has no dispersion, so it binds large fragments too weakly. A star marks what is adsorbed. Each fragment is alone in its cell on a clean face, where a film that grows is crowded and rough. Energies are electronic, with no zero-point energy unless they say so. The slab is W64, with its lowest 32 atoms held, in a cell of 1.14 nm² by 25 Å, with a dipole correction. Its k-mesh is 3×3 for structures and 3×3 for energies, which are extrapolated from a Gaussian smearing of 0.2 eV. Each energy had a search for lower electronic states. rev-vdW-DF2's also tested for a magnet, and the other methods have spin only where it found one. Wavenumbers are with the slab held still, so by the reduced mass the stretch of a bond to one of its atoms is too low, by up to about half where that atom is much the lighter. Reactants and products are each at their lowest found, and apart, from runs that aren't among those timed here. Atoms count as bonded within 1.22 times the sum of their covalent radii plus 0.1 Å, and hollows of different stacking aren't told apart.", "search": "The learned potential PET-MAD began 18 scans and 40 guesses with the bonds half made, and refined the lowest, which it also tried at 24 other places. Another learned potential climbed from 32 copies of the lowest tops. DFT tried 2 of the lowest paths, and a lower one may exist. Moves between sites and conformers are taken to be faster than the step. One calculator jumped between all these structures, which is the likely cause of any warning on its trajectory's energy.", "known_errors": ["Against 15 barriers of small molecules on Ru, Rh, Ir and NiAl, derived from measurements (three are those of functionals that match molecular beams, one of them RPBE), the mean absolute error was 0.41 eV (46% of the mean size) in rev-vdW-DF2, 0.50 (55%) in r²SCAN+rVV10, 0.35 (39%) in optB88-vdW and 0.16 (18%) in RPBE. On average rev-vdW-DF2 put the 7 from the gas 0.56 eV (77%) too low, the 5 splittings on the surface 0.29 eV (31%) too low and the 3 recombinations 0.28 eV (22%) too high. In rev-vdW-DF2, 29 differences between them of over 0.2 eV (0.87 on average) were 58% off, and 86% had the right sign. So rev-vdW-DF2 missed our pass mark (0.2 eV and 25%, with differences under 50% off and 85% right in sign). RPBE met it. Trends between faces are barely tested. No measured case had a halogen, a precursor or a large ligand, or was on Mo or a silicide.", "In all 26 whole reactions that were checked against tabulated enthalpies (of metal halides, carbonyls and RuO₄), all four methods put the way from the gaseous precursor to the film too far uphill, by a mean 1.6 to 1.9 eV a molecule (47% to 57% of the mean size). Their spread doesn't show this error, and how it's shared among the steps is unknown.", "A random 162 steps were searched again on PET-MAD alone, about three times as hard and from another seed. In rev-vdW-DF2 its top was over 0.1 eV lower (about 14% of a typical barrier) in 24, and that much higher in 11. Only 10 of the lower ones were converged saddles that lead to the products, and those were at most 0.5 eV lower.", "As a test of the program alone, VASP made r²SCAN+rVV10 single points on the same structures for 1099 steps of smaller fragments without spin. Its barriers differed from our DFT code's by a mean 0.004 eV (0.6% of their mean size), and by at most 0.03."], "outcome": "On the lowest proposed path DFT found no saddle, and its start relaxed straight to the products. The top is no stationary point: DFT relaxed it with its reacting coordinates held where PET-MAD's path was highest, and with springs on any other bond within the adsorbate that was about to part.", "top_above_the_reactants_eV": {"rev-vdW-DF2": 0.04, "r²SCAN+rVV10": 0.01, "optB88-vdW": 0.07, "RPBE": 0.06, "range": "0.06 eV, of values near zero (0.06 eV without RPBE)"}, "reaction_energy_eV": {"rev-vdW-DF2": -0.16, "r²SCAN+rVV10": -0.21, "optB88-vdW": -0.13, "RPBE": -0.16, "range": "0.08 eV, 48% of their mean size (0.08 eV without RPBE)", "signs": "agree"}, "rates": {"about": "By transition-state theory, at kT/h over the highest in free energy of the top and the two sides, with no tunnelling, diffusion or count of equivalent paths. Where two fragments meet, a constant is per site, and is to be multiplied by both coverages. The adsorbate's atoms vibrate harmonically on a rigid slab, with imaginary modes and those under 50 cm⁻¹ raised to that, which understates the entropy of what is loosely bound.", "°C": [200, 300, 400], "forward": {"rev-vdW-DF2_zero_point_change_to_the_top_eV": -0.05, "rev-vdW-DF2_prefactor_over_the_top_at_300_°C_per_s": "2.2e+12", "log10_rate_constant_per_s": {"rev-vdW-DF2": [12.4, 12.4, 12.4], "r²SCAN+rVV10": [12.7, 12.7, 12.7], "optB88-vdW": [12.0, 12.1, 12.2], "RPBE": [12.2, 12.2, 12.3], "range": [0.7, 0.6, 0.5], "range_without_RPBE": [0.7, 0.6, 0.5]}}, "backward": {"rev-vdW-DF2_zero_point_change_to_the_top_eV": -0.03, "rev-vdW-DF2_prefactor_over_the_top_at_300_°C_per_s": "2.7e+12", "log10_rate_constant_per_s": {"rev-vdW-DF2": [10.6, 11.0, 11.2], "r²SCAN+rVV10": [10.4, 10.8, 11.1], "optB88-vdW": [10.6, 10.9, 11.2], "RPBE": [10.4, 10.8, 11.1], "range": [0.2, 0.2, 0.1], "range_without_RPBE": [0.2, 0.2, 0.1]}}}, "in_rev-vdW-DF2": {"apart": {"AlHCl*": "Al to 4 W; H to 1 W", "AlCl*": "Al to 4 W", "H*": "H to 3 W"}, "along_the_path": {"top": {"eV_against_the_top_on_the_structures_mesh": 0.0, "parting_Al1–H3_Å": 2.08, "bonded": "Al to 4 W; H to 2 W"}, "after": {"eV_against_the_top_on_the_structures_mesh": -0.08, "parting_Al1–H3_Å": 2.64, "bonded": "Al to 4 W; H to 3 W"}}, "at_the_top": {"bonds_to_the_slab_Å": {"Al1–W(s)": [2.62, 2.65, 2.87, 3.1], "H3–W(s)": [1.89, 2.08]}, "own_bonds_Å": {"Al1–Cl2": 2.11}, "bader_charge_e": 0.15, "bader_charges_e": {"Al1": 1.48, "Cl2": -0.8, "H3": -0.53}, "work_function_eV": {"clean": 5.02, "with_it": 5.39}, "d_band_centre_of_the_bonded_atoms_when_clean_eV": 0.0, "largest_move_of_a_slab_atom_Å": 0.07, "wavenumbers_cm-1": "38 49 112 165 185 237 551 686 1372", "structure_Å": "Al1 0.00 0.00 2.05; Cl2 -0.20 0.05 4.14; H3 -1.94 -0.29 1.36; W(s) 1.66 -1.25 0.06; W(s) 0.80 1.39 -0.02; W(s) -1.09 -1.30 0.01; W(s) -1.98 1.33 0.07"}}, "notes": ["Another path has a saddle in rev-vdW-DF2, at +0.18 eV from this top."], "run_times": ["a search for a fragment's poses with the learned potential PET-MAD (67 atoms): 80 s on 16 vCPUs (AMD EPYC).", "a search for a step's saddles with the learned potential PET-MAD (67 atoms): 330 s on 16 vCPUs (AMD EPYC).", "rev-vdW-DF2 search for a saddle and its ends in our DFT code, with the learned potential PET-MAD choosing the steps (67 atoms): 2,873 s on 16 vCPUs (Intel Xeon).", "rev-vdW-DF2 relaxation of a slab in our DFT code (64 atoms): 78 s on 16 vCPUs (Intel Xeon).", "rev-vdW-DF2 single point on a slab in our DFT code, with a search for lower electronic states, 3 runs (64 to 67 atoms): 122 to 535 s each on 16 vCPUs (AMD EPYC, Intel Xeon).", "r²SCAN+rVV10 single point on a slab in our DFT code, with a search for lower electronic states, 2 runs (64 to 67 atoms): 151 to 373 s each on 16 vCPUs (AMD EPYC, Intel Xeon).", "optB88-vdW single point on a slab in our DFT code, with a search for lower electronic states, 2 runs (64 to 67 atoms): 45 to 75 s each on 16 vCPUs (AMD EPYC, Intel Xeon).", "RPBE single point on a slab in our DFT code, with a search for lower electronic states, 2 runs (64 to 67 atoms): 29 to 224 s each on 16 vCPUs (AMD EPYC, Intel Xeon).", "searches for saddles and their ends with a learned potential, and not DFT (67 atoms): 16 s on one shared H100.", "rev-vdW-DF2 force constants of an adsorbate by finite differences in our DFT code (67 atoms): 365 s on 16 vCPUs (AMD EPYC)."]}